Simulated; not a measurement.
{"formula": "C10H14Br2Ru", "space_group": "P-1", "property": "refractive index and optical absorption", "method": {"name": "r²SCAN+rVV10 by independent particles, moved to HSE06's gap, without excitons, local fields, phonons or spin–orbit coupling", "program": "dft", "known_error": "In our tests on three crystals of molecules or rare-gas atoms the refractive index was 6 to 9% too high, partly because their relaxed cells are denser than the measured ones."}, "notes": ["If this gap lies between the filled and the empty d levels of Ru, excitations within that shell can absorb light far below it.", "The onsets rest on HSE06's gap, which is too narrow in such crystals, and leave out excitons, which lower a real edge and so take back much of that error, or reverse it. In our two tests, that gap lay 0.3 and 0.4 eV above the measured edge of absorption.", "Coordinates of k are in the reciprocal axes of the conventional cell.", "The remaining notes are on the crystal's structure and ground state.", "In a crystal of molecules, the gap in r²SCAN+rVV10 was typically 35 to 45% narrower than by G₀W₀ in our tests."], "caution": "Some of these results are doubtful; see the notes after them.", "values": {"refractive_index_at_long_wavelengths": 1.86, "electronic_permittivity": 3.47, "refractive_index_at_589_nm": 1.92, "refractive_index_at_589_nm_by_polarisation": {"at 54° from c": 1.86, "at 43° from b": 1.9, "at 42° from a": 1.98}, "birefringence_at_long_wavelengths": 0.096, "birefringence_at_589_nm": 0.119, "abbe_number": 21, "onset_of_direct_absorption_at_1_per_μm_eV": 3.5, "onset_above_band_gap_eV": 0.04, "onset_of_direct_absorption_at_10_per_μm_eV": 3.88, "direct_absorption_at_589_nm_per_μm": 0, "efficiency_of_an_ideal_solar_cell_0.5_μm_thick_by_direct_absorption_percent": 1.3}, "structure": {"cell": {"a": 7.702, "b": 8.396, "c": 9.524, "alpha": 89.67, "beta": 75.18, "gamma": 68.75}, "sites": [["Ru", "2i", 0.1473, 0.48, 0.2976], ["C", "2i", 0.0362, 0.8604, 0.1679], ["C", "2i", 0.1854, 0.6893, 0.1744], ["C", "2i", 0.2179, 0.5483, 0.0772], ["C", "2i", 0.2669, 0.8118, 0.383], ["C", "2i", 0.2956, 0.6652, 0.2793], ["C", "2i", 0.3526, 0.3802, 0.0822], ["C", "2i", 0.3772, 0.2351, 0.9788], ["C", "2i", 0.4248, 0.4977, 0.2859], ["C", "2i", 0.4534, 0.3531, 0.1913], ["C", "2i", 0.4161, 0.8229, 0.7906], ["H", "2i", 0.05, 0.151, 0.9033], ["H", "2i", 0.0589, 0.0825, 0.7242], ["H", "2i", 0.1048, 0.9511, 0.1256], ["H", "2i", 0.1321, 0.5676, -0.0003], ["H", "2i", 0.1301, 0.8461, 0.4681], ["H", "2i", 0.3084, 0.2838, 0.8921], ["H", "2i", 0.3121, 0.1484, 0.0353], ["H", "2i", 0.2773, 0.8589, 0.8737], ["H", "2i", 0.2627, 0.9262, 0.3262], ["H", "2i", 0.3842, 0.778, 0.4354], ["H", "2i", 0.3867, 0.8274, 0.6845], ["H", "2i", 0.5308, 0.1612, 0.9292], ["H", "2i", 0.4985, 0.4753, 0.3713], ["H", "2i", 0.5213, 0.0818, 0.1982], ["Br", "2i", 0.0525, 0.6845, 0.752], ["Br", "2i", 0.1705, 0.3112, 0.5262]], "relaxed_in": "r²SCAN+rVV10", "starting_structure": "a measured one from the Crystallography Open Database"}, "ground_state": {"method": "r²SCAN+rVV10", "program": "dft", "energy_above_hull_meV_per_atom": 58, "magnetic_order": "none"}, "notes_on_the_results": {"notes": ["Every transition is moved up by 1.09 eV, which makes the least direct gap 3.50 eV, as in HSE06. The band gap in HSE06 is 3.45 eV, and without phonons nothing is absorbed between the two.", "The transition across r²SCAN+rVV10's least direct gap, at the zone-boundary point k = (0.5, 0, 0.5), is weak: its Kane energy 2|p|²/m is 0.17 eV, as a mean over polarisations. The first transition at that point whose mean Kane energy is 1 eV or more lies 1.73 eV higher.", "Some polarisation reaches 1 per μm at 3.50 eV, and at 3.65 eV all of them do, a spread of 0.15 eV. The first polarisation lies at 27° from c and the last at 32° from b, 82° apart.", "Up to 10 eV, the mean ε₂, smoothed by 0.1 eV, has 6 peaks, of which the lowest in energy and the most prominent are 1.3 at 4.0 eV, 3.6 at 6.0 eV, 3.4 at 7.2 eV and 3.4 at 8.4 eV.", "Spin–orbit coupling, which is left out, narrows the band gap by 0.05 eV, and may move the onsets by as much.", "The remaining notes are on the crystal's structure and ground state.", "The crystal's relaxation moved far from the starting structure."]}, "run_times": {"this_property": ["HSE06 single point with band energies (54 atoms, 18 k-points, bands at 6 k-points): 29 s on 32 vCPUs (Intel Xeon).", "r²SCAN+rVV10 single point with independent-particle optics (54 atoms, 36 k-points, 227 bands, k·p interpolation between the k-points): 52 s on 16 vCPUs (Intel Xeon).", "r²SCAN+rVV10 single point with independent-particle optics (54 atoms, 36 k-points, 1 k-point for the optics, 81 empty bands): 29 s on 16 vCPUs (AMD EPYC).", "Together these used 37 vCPU-minutes."]}}